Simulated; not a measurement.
{"material": "amorphous SiO₂/largely crystalline HfO₂ with an oxide layer of C", "family": "dipole layers between amorphous silica and largely crystalline hafnia", "design": {"dopant": "C", "codopant": null, "share": 50}, "added_cations_1e14_per_cm2": {"C": 7.26}, "method": "Learned potentials made this structure. NEP89 quenched the two films, and PET-MAD relaxed them, and then, with every mass set to 25 u, melted the middle of the stack at 5000 K, held it at 3200 K for 4.5 ps, cooled it to 1400 K in 9 ps and then to 100 K, and relaxed it. r²SCAN at 500 eV (PAW, Γ point, dipole correction) then relaxed it for up to 12 steps, towards 0.12 eV/Å. Atoms tagged 0 stayed where the potentials put them, and those tagged 2 moved as one body. The undoped stacks' and crystalline oxides' values were calculated beforehand in the DFT code, with the same PAW files. A threshold shift is the vacuum step of a blank, which is the same stack with a layer of HfO₂, less this stack's. In trials with C alone, no chain of bonds joined the silica to the hafnia in 12 of 16 cells. The shift of such a cell is that of two separate faces with the oxide between them, and not of a bonded gate stack. About half of the carbon was free CO₂.", "check_against_measurements": "This method missed its check: for six elements, differences between mean shifts were 0.32 V off, where 0.25 was allowed and predicting no change gives 0.44. That supports a large change's direction, and not its size. The other quantities are unchecked. No measured shift was compared for C.", "limits": "There is no silicon channel, gate metal or fixed charge, and the layer was put at the interface by hand. The potentials have no explicit long-range electrostatics. PET-MAD's energies favour large dipoles more than r²SCAN's do, so it probably exaggerates differences between layers. The slab's free faces can set its gap. The melt's height is fixed by an assumed volume for each oxide, which the added thickness mostly repeats.", "note": "This is one small glass. Its step scatters from glass to glass by 0.6 to 1.2 V, depending on the layer, so only the mean of many is a prediction. A state's shares are as the DFT code divides it among the atoms, and another division would give other shares.", "zero_of_the_shifts": "The blank only adds HfO₂ to HfO₂, which should shift nothing, yet its vacuum step lies 0.26 ± 0.05 V from that of the stack with no layer, for an unknown cause. So the zero of these shifts is unsure by about that much, and those from the blank were mostly more negative than the measured ones.", "r2SCAN": {"vacuum_step_hafnia_less_silica_eV": -0.805, "slab_gap_eV": 4.343, "highest_filled_state_shares": {"O": 0.96, "Si": 0.0, "Hf": 0.04, "C": 0.0}, "lowest_empty_state_shares": {"O": 0.45, "Si": 0.0, "Hf": 0.54, "C": 0.01}, "threshold_shift_V": -0.766, "largest_force_left_eV_per_angstrom": 0.52, "dopants": {"C": {"effective_coordination_number": 2.1, "oxygen_bond_angstrom": 1.176, "share_of_its_oxygens_on_Si": 0.06, "share_of_its_oxygens_on_Hf": 0.18}}, "Si_O_Si_bridges": 47, "oxygens_on_one_Si": 2, "O_O_bonds": 0}, "structure_from_the_learned_potentials": {"cell_angstrom": [10.5, 10.5, 30.0], "elements": "O Si Si O O Si Si O O Si O O O O O O Si Si O O O O O Si O O O O O Si O O Si Si Si O O O O O Si O Si O O Si O Si O O O O O O Si Si Si O Si O Si O O O O O Si Si Si O O O O O O O Hf O O Hf Hf O Hf O Hf O O Hf O O O Hf O O Hf O Hf O O Hf O O O O Hf O O O Hf Hf O O O Hf O Hf O Hf O O O Hf O Hf O Hf O O O Hf O O Hf O O Hf O Hf O O O Hf O O O O O O O C O O C O O C C C C C O O O O O C O O", "tags": "011101101001001000001100111100000101100011010011010001100011010011011000122121121211212112122221111211222212211222212111211221121211122122112122111111111111111111111111", "positions_angstrom": [[3.617, 1.126, 7.191], [0.272, 2.953, 10.854], [8.639, 1.9, 12.718], [8.225, 0.192, 10.193], [2.63, 7.328, 5.365], [7.525, 6.72, 11.326], [2.542, 1.178, 10.966], [6.095, 4.151, 5.602], [4.443, 9.124, 13.685], [1.507, 3.139, 5.987], [9.418, 0.23, 5.818], [1.757, 8.091, 9.772], [2.141, 4.634, 5.748], [0.182, 6.115, 5.81], [5.973, 3.293, 10.073], [10.441, 2.784, 5.655], [6.279, 2.517, 5.792], [1.749, 6.162, 6.141], [7.219, 9.412, 6.67], [8.988, 1.961, 7.741], [3.595, 0.469, 12.0], [9.924, 2.774, 12.214], [2.459, 2.173, 5.091], [8.832, 9.543, 6.771], [7.223, 5.192, 11.995], [4.483, 8.63, 10.925], [7.658, 8.353, 11.744], [2.223, 8.721, 12.252], [9.32, 8.074, 6.375], [2.61, 7.685, 8.46], [4.846, 8.746, 6.131], [6.202, 2.205, 7.391], [6.778, 5.261, 6.592], [8.663, 9.647, 11.401], [9.443, 6.507, 6.746], [10.245, 1.805, 9.825], [7.436, 2.518, 11.846], [1.699, 2.822, 7.582], [9.465, 6.393, 8.378], [7.808, 2.2, 5.34], [1.21, 9.014, 10.977], [6.15, 6.651, 10.465], [3.26, 8.761, 5.908], [0.287, 4.462, 10.154], [5.09, 1.649, 5.075], [9.194, 1.832, 6.117], [3.274, 1.493, 9.596], [3.744, 9.344, 12.206], [9.324, 9.931, 8.27], [8.353, 4.188, 9.858], [3.969, 6.852, 8.774], [2.619, 8.9, 7.386], [6.53, 4.688, 8.092], [1.452, 0.054, 10.614], [7.205, 3.855, 10.989], [3.077, 2.262, 8.218], [6.088, 8.315, 7.038], [6.265, 6.781, 6.547], [9.472, 5.369, 9.704], [1.792, 2.563, 11.346], [3.602, 1.123, 5.56], [8.345, 2.115, 14.245], [8.343, 5.433, 6.247], [1.749, 6.509, 7.748], [8.793, 0.245, 12.601], [10.128, 8.923, 11.238], [5.746, 3.326, 8.469], [9.179, 0.891, 9.01], [5.085, 7.612, 9.774], [5.972, 8.356, 8.67], [3.092, 10.142, 5.058], [4.138, 3.494, 8.318], [7.644, 10.001, 17.32], [0.29, 7.909, 22.919], [0.338, 9.661, 24.874], [1.391, 2.554, 21.27], [1.704, 9.659, 23.399], [5.883, 9.191, 18.987], [6.248, 1.58, 16.435], [6.953, 2.652, 23.417], [9.722, 7.694, 20.895], [5.542, 0.907, 22.929], [8.461, 2.446, 18.556], [1.633, 0.925, 19.258], [9.545, 4.403, 24.509], [4.137, 7.437, 20.3], [8.397, 9.656, 24.939], [2.837, 2.4, 19.577], [1.499, 5.333, 12.926], [8.065, 4.402, 23.13], [8.031, 7.878, 19.807], [6.953, 6.153, 23.417], [3.14, 9.657, 24.933], [8.399, 6.156, 24.939], [1.704, 2.658, 23.396], [9.416, 9.683, 21.022], [5.996, 7.898, 20.605], [4.727, 9.673, 15.837], [6.372, 10.075, 14.373], [6.956, 9.654, 23.413], [0.59, 7.832, 19.52], [1.704, 9.672, 21.306], [5.583, 2.652, 24.889], [5.538, 4.402, 22.931], [1.703, 6.159, 23.399], [2.819, 7.909, 23.115], [9.445, 5.675, 20.848], [8.068, 7.904, 23.125], [9.543, 7.905, 24.509], [7.779, 4.476, 20.714], [6.762, 6.121, 21.297], [5.539, 7.898, 22.93], [8.398, 2.652, 24.942], [9.545, 0.906, 24.508], [5.584, 6.151, 24.89], [5.564, 0.13, 17.597], [0.288, 4.408, 22.917], [0.33, 0.701, 20.704], [9.047, 2.068, 16.782], [3.545, 2.388, 15.371], [0.34, 2.658, 24.874], [7.907, 0.891, 15.722], [6.923, 1.19, 19.166], [4.286, 4.406, 24.511], [5.583, 9.655, 24.88], [2.294, 7.914, 20.554], [1.593, 6.197, 21.316], [2.822, 0.907, 23.113], [4.077, 2.448, 21.086], [4.286, 7.905, 24.511], [7.358, 4.106, 18.882], [6.614, 9.809, 21.25], [7.981, 9.867, 19.362], [2.818, 4.411, 23.115], [0.339, 6.156, 24.875], [5.595, 1.28, 20.779], [0.292, 0.912, 22.917], [4.288, 0.905, 24.509], [4.411, 1.18, 18.889], [9.471, 0.767, 19.18], [8.07, 0.905, 23.122], [0.609, 4.398, 20.706], [3.141, 2.658, 24.926], [3.141, 6.159, 24.93], [5.722, 5.938, 15.323], [5.88, 6.429, 18.354], [1.544, 4.808, 16.189], [9.506, 3.215, 20.186], [6.923, 2.688, 21.321], [4.239, 2.848, 14.561], [9.511, 9.684, 15.219], [3.462, 5.839, 11.8], [6.805, 6.267, 15.081], [4.914, 3.306, 13.738], [4.562, 4.556, 18.002], [5.234, 9.674, 14.654], [2.479, 5.582, 12.362], [2.255, 8.694, 17.366], [0.575, 4.782, 16.818], [5.241, 5.473, 18.182], [1.629, 8.521, 16.423], [1.866, 4.116, 19.228], [7.883, 6.621, 14.838], [2.912, 8.858, 18.319], [10.09, 4.772, 17.438], [9.963, 8.752, 14.681], [9.035, 6.486, 10.79], [10.42, 7.841, 14.154]]}, "structure_after_r2SCAN": {"cell_angstrom": [10.5, 10.5, 30.0], "elements": "O Si Si O O Si Si O O Si O O O O O O Si Si O O O O O Si O O O O O Si O O Si Si Si O O O O O Si O Si O O Si O Si O O O O O O Si Si Si O Si O Si O O O O O Si Si Si O O O O O O O Hf O O Hf Hf O Hf O Hf O O Hf O O O Hf O O Hf O Hf O O Hf O O O O Hf O O O Hf Hf O O O Hf O Hf O Hf O O O Hf O Hf O Hf O O O Hf O O Hf O O Hf O Hf O O O Hf O O O O O O O C O O C O O C C C C C O O O O O C O O", "tags": "011101101001001000001100111100000101100011010011010001100011010011011000122121121211212112122221111211222212211222212111211221121211122122112122111111111111111111111111", "positions_angstrom": [[3.617, 1.126, 7.191], [0.193, 2.931, 10.925], [8.558, 1.861, 12.785], [8.13, 0.186, 10.147], [2.63, 7.328, 5.365], [7.485, 6.718, 11.332], [2.485, 1.162, 10.955], [6.095, 4.151, 5.602], [4.33, 9.017, 13.634], [1.507, 3.139, 5.987], [9.418, 0.23, 5.818], [1.714, 8.069, 9.743], [2.141, 4.634, 5.748], [0.182, 6.115, 5.81], [5.97, 3.274, 10.073], [10.441, 2.784, 5.655], [6.279, 2.517, 5.792], [1.749, 6.162, 6.141], [7.219, 9.412, 6.67], [8.988, 1.961, 7.741], [3.517, 0.433, 11.991], [9.857, 2.744, 12.301], [2.459, 2.173, 5.091], [8.832, 9.543, 6.771], [7.184, 5.196, 12.0], [4.418, 8.615, 10.897], [7.605, 8.35, 11.73], [2.123, 8.702, 12.21], [9.32, 8.074, 6.375], [2.61, 7.685, 8.46], [4.846, 8.746, 6.131], [6.202, 2.205, 7.391], [6.778, 5.261, 6.592], [8.593, 9.646, 11.354], [9.443, 6.507, 6.746], [10.155, 1.796, 9.886], [7.384, 2.537, 11.908], [1.699, 2.822, 7.582], [9.465, 6.393, 8.378], [7.808, 2.2, 5.34], [1.143, 9.008, 10.92], [6.115, 6.643, 10.464], [3.26, 8.761, 5.908], [0.238, 4.446, 10.226], [5.09, 1.649, 5.075], [9.194, 1.832, 6.117], [3.245, 1.527, 9.614], [3.648, 9.309, 12.17], [9.324, 9.931, 8.27], [8.325, 4.186, 9.876], [3.969, 6.852, 8.774], [2.619, 8.9, 7.386], [6.53, 4.688, 8.092], [1.422, 0.036, 10.531], [7.181, 3.851, 11.009], [3.077, 2.262, 8.218], [6.088, 8.315, 7.038], [6.265, 6.781, 6.547], [9.45, 5.365, 9.717], [1.713, 2.515, 11.386], [3.602, 1.123, 5.56], [8.191, 1.961, 14.313], [8.343, 5.433, 6.247], [1.749, 6.509, 7.748], [8.742, 0.228, 12.555], [10.059, 8.937, 11.156], [5.746, 3.326, 8.469], [9.134, 0.887, 9.013], [5.071, 7.616, 9.765], [5.972, 8.356, 8.67], [3.092, 10.142, 5.058], [4.138, 3.494, 8.318], [7.192, 9.969, 17.353], [-0.366, 7.672, 23.021], [-0.317, 9.424, 24.976], [0.732, 2.322, 21.354], [1.048, 9.422, 23.501], [5.414, 8.897, 18.935], [5.745, 1.529, 16.601], [6.297, 2.415, 23.52], [9.116, 7.46, 21.013], [4.886, 0.67, 23.031], [7.779, 2.254, 18.718], [1.044, 0.65, 19.36], [8.889, 4.166, 24.612], [3.546, 7.282, 20.333], [7.741, 9.419, 25.042], [2.224, 2.168, 19.54], [1.466, 5.318, 13.111], [7.409, 4.165, 23.233], [7.447, 7.645, 19.889], [6.297, 5.916, 23.519], [2.484, 9.42, 25.036], [7.743, 5.919, 25.041], [1.048, 2.421, 23.499], [8.804, 9.457, 21.098], [5.412, 7.697, 20.657], [4.44, 9.574, 15.789], [6.076, 10.216, 14.393], [6.3, 9.417, 23.515], [-0.02, 7.596, 19.621], [1.079, 9.417, 21.413], [4.927, 2.415, 24.992], [4.882, 4.165, 23.033], [1.047, 5.922, 23.501], [2.163, 7.672, 23.217], [8.806, 5.467, 21.014], [7.412, 7.667, 23.228], [8.887, 7.668, 24.611], [7.133, 4.264, 20.869], [6.112, 5.919, 21.388], [4.883, 7.661, 23.033], [7.742, 2.415, 25.045], [8.889, 0.669, 24.61], [4.928, 5.914, 24.992], [5.087, -0.036, 17.677], [-0.368, 4.17, 23.02], [-0.258, 0.473, 20.805], [8.506, 2.137, 16.958], [2.086, 2.147, 17.009], [-0.316, 2.421, 24.977], [7.443, 0.935, 15.847], [6.298, 0.912, 19.296], [3.63, 4.169, 24.614], [4.927, 9.418, 24.982], [1.692, 7.669, 20.662], [0.977, 5.956, 21.413], [2.166, 0.67, 23.215], [3.415, 2.23, 21.087], [3.631, 7.668, 24.614], [6.654, 3.9, 19.048], [5.956, 9.567, 21.326], [7.438, 9.639, 19.425], [2.162, 4.174, 23.218], [-0.317, 5.919, 24.978], [4.934, 1.049, 20.882], [-0.363, 0.675, 23.02], [3.632, 0.668, 24.612], [3.819, 0.845, 18.972], [8.868, 0.61, 19.308], [7.414, 0.668, 23.225], [-0.03, 4.164, 20.806], [2.485, 2.42, 25.028], [2.485, 5.922, 25.033], [4.588, 5.867, 15.165], [4.938, 5.908, 18.23], [0.689, 5.018, 16.466], [8.828, 3.044, 20.301], [6.272, 2.446, 21.424], [2.528, 2.723, 16.085], [9.012, 9.746, 15.249], [3.495, 5.822, 12.098], [5.586, 6.395, 14.903], [2.961, 3.263, 15.161], [3.881, 3.85, 18.319], [4.995, 9.659, 14.642], [2.478, 5.567, 12.605], [1.386, 8.635, 17.596], [-0.216, 4.981, 17.188], [4.445, 4.868, 18.288], [0.604, 8.634, 16.748], [1.185, 3.885, 19.299], [6.582, 6.936, 14.643], [2.224, 8.615, 18.417], [9.355, 4.98, 17.886], [9.3, 8.776, 14.669], [8.992, 6.489, 10.787], [9.61, 7.818, 14.112]]}, "run_times": ["melt and quench of 2 cells with the learned potential PET-MAD, 64 runs (168 atoms): 2,936 to 5,599 s each on 4 vCPUs (AMD EPYC).", "r²SCAN relaxation, 125 runs (168 atoms): 223 to 1,000 s each on 16 vCPUs (AMD EPYC, Intel Xeon).", "HSE06 single point, 3 runs (168 atoms): 396 to 629 s each on 16 vCPUs (AMD EPYC).", "r²SCAN relaxation (168 atoms): 431 s on 16 vCPUs (AMD EPYC)."]}